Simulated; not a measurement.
{"formula": "Sc2MgRh", "space_group": "P4/mmm", "property": "Bader charges", "method": {"name": "r²SCAN, with Bader's analysis of the density", "program": "our DFT code", "known_error": "In our tests on over 100 crystals, our DFT code's and VASP's mean charges of an element differed by 0.01 e in the median, and by about 0.3 e at most, in perchlorates, where our DFT code's match a calculation with all the electrons."}, "notes": ["A Bader charge is not an oxidation state: in a salt it's usually smaller, and in an alloy it also counts how the atoms share the space.", "Our own script averages the atoms' charges, and gives any maximum of the density on a bond between two like atoms of a non-metal or metalloid to those atoms.", "Electrons between the atoms, as in an electride, count as an atom's unless the density has a maximum there."], "values": {"mean_charges_e": {"Sc": 1.35, "Mg": -0.17, "Rh": -2.53}, "mean_basin_volumes_Å3": {"Sc": 13.2, "Mg": 22.2, "Rh": 31.3}}, "structure": {"cell": {"a": 3.274, "c": 7.463}, "sites": [["Sc", "2g", 0, 0, 0.2922], ["Mg", "1c", 0.5, 0.5, 0], ["Rh", "1d", 0.5, 0.5, 0.5]], "relaxed_in": "r²SCAN", "starting_structure": "a calculated one from the Alexandria database"}, "ground_state": {"method": "r²SCAN", "program": "our DFT code", "energy_above_hull_meV_per_atom": 10, "magnetic_order": "none"}, "notes_on_the_results": {"notes": ["The remaining notes are on the crystal's structure and ground state.", "The crystal's relaxation began in space group Pmmm with 4 atoms in the primitive cell, and ended within 0.03 Å of the higher symmetry of space group P4/mmm."]}, "run_times": {"this_property": ["Our DFT code, r²SCAN single point with Bader charges (4 atoms, 2,700 k-points): 20 s on 4 vCPUs (AMD EPYC)."]}}